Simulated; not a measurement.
{"formula": "CaOsSi", "space_group": "P4/nmm", "property": "Bader charges", "method": {"name": "r²SCAN, with Bader's analysis of the density", "program": "our DFT code", "known_error": "In our tests on over 100 crystals, our DFT code's and VASP's mean charges of an element differed by 0.01 e in the median, and by about 0.3 e at most, in perchlorates, where our DFT code's match a calculation with all the electrons."}, "notes": ["A Bader charge is not an oxidation state: in a salt it's usually smaller, and in an alloy it also counts how the atoms share the space.", "Our own script averages the atoms' charges, and gives any maximum of the density on a bond between two like atoms of a non-metal or metalloid to those atoms.", "Electrons between the atoms, as in an electride, count as an atom's unless the density has a maximum there.", "The values leave out spin–orbit coupling."], "values": {"mean_charges_e": {"Ca": 1.35, "Os": -1.49, "Si": 0.14}, "mean_basin_volumes_Å3": {"Ca": 15.2, "Os": 23.1, "Si": 22.4}}, "structure": {"origin_choice": 2, "cell": {"a": 4.243, "c": 6.746}, "sites": [["Ca", "2c", 0.25, 0.25, 0.3207], ["Os", "2a", 0.75, 0.25, 0], ["Si", "2c", 0.25, 0.25, 0.8306]], "relaxed_in": "r²SCAN", "starting_structure": "a calculated one from the Open Quantum Materials Database"}, "ground_state": {"method": "r²SCAN", "program": "our DFT code", "energy_above_hull_meV_per_atom": 0, "magnetic_order": "none"}, "run_times": {"this_property": ["Our DFT code, r²SCAN single point with Bader charges (6 atoms, 720 k-points): 56 s on 4 vCPUs (Intel Xeon)."]}}